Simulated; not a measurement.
{"formula": "Ba2YAlSe5", "space_group": "P-1", "property": "point defect", "of": {"defect": "Se vacancy", "site": ["Se", "2i", 0.008, 0.7582, 0.5057]}, "method": {"name": "r²SCAN+rVV10 supercell at one k-point, searched from several starting structures in PBEsol, corrected for its size, and set against HSE06's band edges", "program": "VASP 6.6.1, with our DFT code for the band edges and the permittivity, and pydefect 0.10.1 for the correction", "known_error": "Seven anion vacancies' levels were 0.6 eV from measured ones on average; formation energies were 0.5 eV off for Schottky and Frenkel pairs, nearly all in halides, and a like calculation of neutral oxygen vacancies was 0.8 eV off."}, "notes": ["The remaining notes are on the crystal's structure and ground state.", "The gap in r²SCAN+rVV10 is typically 20 to 30% too narrow, by our tests."], "caution": "Some of these results are doubtful; see the notes after them.", "values": {"host_band_gap_eV": 2.53, "stable_charges": [2, 1, 0], "further_charges_may_be_stable": true, "transition_levels": [{"charges": "+2/+1", "above_valence_band_eV": 1.28, "below_conduction_band_eV": 1.25}, {"charges": "+1/0", "above_valence_band_eV": 1.41, "below_conduction_band_eV": 1.12}], "formation_energy_with_fermi_level_at_valence_band_top_eV": {"+2": -1.38, "+1": -0.1, "0": 1.31}, "formation_energy_with_fermi_level_in_mid_gap_eV": 1.15, "growth_for_these_energies": {"favours_the_defect": "most", "chemical_potentials_from_elements_at_0_K_eV": {"Se": -2.05}, "in_equilibrium_with": ["elemental Al", "solid Ba₅Al₂Se₈ (structure by analogy)", "solid BaY₂Se₄ from the Materials Project"]}, "opposite_growth": {"chemical_potentials_from_elements_at_0_K_eV": {"Se": -0.07}, "in_equilibrium_with": ["solid BaAl₂Se₄ from the Materials Project", "solid BaY₂Se₄ from the Materials Project", "solid BaSe₃ from the Materials Project"], "adds_to_formation_energy_eV": 1.98}, "unpaired_electrons": {"+2": 0, "+1": 1, "0": 0}, "capture_of_a_carrier": {"charge_before": 1, "captures": "hole", "zero_phonon_line_eV": 1.28, "relaxation_energy_eV": 1.23, "mean_phonon_energy_meV": 20, "huang_rhys_factor": 61.4, "classical_barrier_to_nonradiative_capture_eV": 0.0, "emission_peak_if_radiative_eV": null, "emission_width_at_300_K_eV": null}}, "structure": {"cell": {"a": 7.293, "b": 8.683, "c": 9.424, "alpha": 103.57, "beta": 102.9, "gamma": 107.46}, "sites": [["Ba", "2i", 0.1308, 0.4759, 0.2893], ["Ba", "2i", 0.1627, 0.991, 0.2951], ["Y", "2i", 0.4977, 0.2295, 0.998], ["Al", "2i", 0.3044, 0.3717, 0.6899], ["Se", "2i", 0.008, 0.7582, 0.5057], ["Se", "2i", 0.2037, 0.9108, 0.9453], ["Se", "2i", 0.2117, 0.4076, 0.9252], ["Se", "2i", 0.4815, 0.6499, 0.6876], ["Se", "2i", 0.488, 0.1866, 0.6852]], "relaxed_in": "r²SCAN+rVV10", "starting_structure": "a guess, made by putting other elements into another crystal's structure, and relaxing or resizing it with learned potentials"}, "ground_state": {"method": "r²SCAN+rVV10", "program": "our DFT code", "energy_above_hull_meV_per_atom": 0, "magnetic_order": "none"}, "notes_on_the_results": {"notes": ["Charges from +2 to 0 were calculated, in a supercell of 54 atoms whose images lie 10.6 Å apart. There, at one mean-value k-point, away from Γ, VASP relaxed eight defect structures with PBEsol, and then, with r²SCAN+rVV10, the best at each charge that the defect held. A relaxation stops, often at its first step in the second functional, once it is predicted to gain under 4 meV more in the first or 8 meV in the second, and that gain is counted. One that runs out of steps may have up to 50 meV left. The size correction (after Kumagai and Oba) uses a static permittivity of 11.5 to 12.5 by axis. Of three sites it is on the one that is lowest at a charge of +2, by 0.14 and 0.40 eV in PBEsol. Its other charges were started only there, and on another site its levels may differ. Of the five sites that Se has, only three were calculated.", "Aligned by the mean electrostatic potential, HSE06's valence-band top lies 0.30 eV below r²SCAN+rVV10's, and its conduction-band bottom 0.17 eV above r²SCAN+rVV10's, whose gap is 2.06 eV with the supercell's settings. Unless it is said below, a deep level stays put while those edges move, so its depth changes by that edge's shift.", "At a charge of +2, one Al atom nearby moves 1.0 Å away from the site, and then has 4 Se at 2.31 to 2.67 Å. At a charge of +1, with one unpaired electron and 49% of the atoms' spin on one Al and one Se, its nearest Al (at first 2.34 Å away) moves about 0.05 Å inwards. At a charge of 0, its nearest Al (at first 2.34 Å away) moves about 0.4 Å inwards.", "At a charge of +1 the defect can capture a hole from the valence-band top, which frees 1.28 eV. The atoms then move, by 8.5 amu^½ Å in mass-weighted distance, and give 1.23 eV to phonons, so the emission peaks at 0.05 eV. Of that relaxation, 0.20 eV is the correction for the cell's size, mostly for the ions' polarisation beyond it. The motion and its forces are only those within the cell. By the forces that set off that motion, the phonons' mean energy is 20 meV, and so the Huang–Rhys factor is 61. That makes the band 0.37 eV wide at half its height in the cold, and 0.61 eV at 300 K. The two states' parabolas cross 0.00 eV up, which is the classical barrier to capture without light. Any error in HSE06's gap passes into these energies. Stiff modes rule the phonons' mean energy, so the Huang–Rhys factor is a lower bound. By these energies so much of what the capture frees goes to phonons that it would hardly give light, so its peak and width are only for information. In our tests in GaN, this method's emission peaks were 0.15 to 0.9 eV too low.", "No run was made at a negative charge, since the search stops where PBEsol shows no level of the defect's own for more electrons, so such a state isn't ruled out.", "With the Fermi level less than 0.69 eV above the valence-band top its energy is below zero, so it would form until it had pushed the Fermi level back.", "The charge +1 is stable by only 0.06 eV, which is within this method's error, so it may not be stable at all. Only the nearest neighbours are listed, so longer bonds may be left out. HSE06 often makes so wide a gap too narrow, by a few tenths of an eV or, in the widest, by over 2 eV, so levels may lie further from one edge or both than is given, and one just inside the true gap may be missed. The edges' error also passes into the formation energies of charged states, and of those with a shallow or localised carrier."]}, "run_times": {"this_property": ["Our DFT code, r²SCAN single point (18 atoms, 24 k-points): 19 s on 4 vCPUs (AMD EPYC).", "Our DFT code, r²SCAN single point (18 atoms, 80 k-points): 17 s on 16 vCPUs (AMD EPYC).", "Our DFT code, r²SCAN single point with band energies, 3 runs (18 atoms, 24 k-points): from 10 s (bands at 14 k-points) to 22 s (bands at 93 k-points) on 16 vCPUs (AMD EPYC), summing to 44 s.", "Our DFT code, HSE06 single point with band energies (18 atoms, 24 k-points, bands at 1 k-point): 3.9 min on 32 vCPUs (Intel Xeon).", "Our DFT code, r²SCAN single point with band energies (18 atoms, 36 k-points, bands at 4 k-points): 8 s on 16 vCPUs (AMD EPYC).", "Our DFT code, r²SCAN DFPT Γ-point phonons, permittivity and Born charges with their ground state (18 atoms, 36 k-points, further k-points of its own for the field's response): 94 s on 16 vCPUs (AMD EPYC).", "pydefect, finite-size charge corrections, 10 runs: 2 to 3 s each on 4 vCPUs, summing to 23 s.", "Its runs, timed or not, include those on the perfect crystal, and any on an element, but not those behind its hull of competing phases."]}}